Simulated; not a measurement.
{"formula": "ZrPdCu", "space_group": "I4mm", "property": "plasma frequency and Fermi velocity", "method": {"name": "r²SCAN", "program": "The DFT code and BoltzTraP2 26.3.1", "known_error": "In our tests on 28 metals, its plasma frequencies missed the measured ones by 13% in the median and were mostly too high, most of all in the magnets Fe and FeSn, at 1.7 and 2.6 times the measured."}, "notes": ["BoltzTraP2 interpolated the bands from 351 irreducible k-points. The sums over the Fermi surface are at 300 K, without spin–orbit coupling. The plasma frequency is Drude's, unscreened. All electrons are taken to have one mean free path λ, which isn't calculated. Correlations that make electrons heavier are left out."], "values": {"plasma_frequency_eV": 4.25, "rms_fermi_velocity_1e5_m_per_s": 5.05, "resistivity_times_mean_free_path_1e-16_ohm_m2": 14.5, "lowest_plasma_frequency_eV": 3.77, "highest_plasma_frequency_eV": 4.48, "resistivity_times_mean_free_path_along_best_axis_1e-16_ohm_m2": 13.3, "resistivity_times_mean_free_path_along_worst_axis_1e-16_ohm_m2": 17.4}, "structure": {"cell": {"a": 3.416, "c": 8.382}, "sites": [["Zr", "2a", 0, 0, 0], ["Pd", "2a", 0, 0, 0.3325], ["Cu", "2a", 0, 0, 0.6681]], "relaxed_in": "r²SCAN", "starting_structure": "a calculated one from the Open Quantum Materials Database"}, "ground_state": {"method": "r²SCAN", "program": "dft", "energy_above_hull_meV_per_atom": 5, "magnetic_order": "none"}, "notes_on_the_results": {"notes": ["The plasma frequency is 4.48 eV in the ab plane and 3.77 along c, with a root mean square of 4.25. On their own k-mesh, these sums have 0.44 states per eV and atom at the Fermi level.", "The resistivity times λ is 13.3 × 10⁻¹⁶ Ω m² in the ab plane and 17.4 along c, with a harmonic mean of 14.5."]}, "run_times": {"this_property": ["r²SCAN single point with band energies, 3 runs (3 atoms, 864 k-points): from 11 s (bands at 153 k-points) to 16 s (bands at 351 k-points) on 4 vCPUs (AMD EPYC), summing to 40 s.", "BoltzTraP2, band interpolation and Boltzmann transport, 2 runs (3 atoms, 1 band): 5 s (153 irreducible k-points) and 6 s (351 irreducible k-points) on 4 vCPUs (AMD EPYC).", "Together these used 3.4 vCPU-minutes."]}}